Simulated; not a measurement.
{"step": "Co(acac)3* → Co(acac)2* + acac*", "abbreviations": {"acac": "acetylacetonate, C5H7O2"}, "face": "CoSi₂(110)", "about": "Part of a network of reactions for the thermal atomic layer deposition of CoSi2 on itself. The slab was cut from the crystal at rev-vdW-DF2's lattice (a = 5.349 Å), and is 7.6 Å thick, with its lowest 60% of atoms held and Co and Si outermost. In rev-vdW-DF2 its surface energy is 16% above that of the lowest face that was tried, (111), at chemical potentials midway between those of the film's equilibria with its two neighbouring solids. In rev-vdW-DF2's tests of this slab with Cl, CO and an adatom, a finer k-mesh than the energies' moved an energy of adsorption by up to 0.03 eV (1.8%), a wider cell (where the site was the same) by 0.02 eV (1.3%), and more held layers by 0.03 eV (1.8%), where the percentages are of those energies' mean size.", "method": "Plane-wave PAW DFT in our DFT code. rev-vdW-DF2 made the structures and vibrations, from starts that learned potentials proposed, and r²SCAN+rVV10, optB88-vdW and RPBE are single points on those structures. optB88-vdW is close kin to rev-vdW-DF2, so their agreement shows little, and RPBE has no dispersion, so it binds large fragments too weakly. A star marks what is adsorbed. Each fragment is alone in its cell on a clean face, where a film that grows is crowded and rough. Energies are electronic, with no zero-point energy unless they say so. The slab is Co40Si80, with its lowest 72 atoms held, in a cell of 1.62 nm² by 27.5 Å, with a dipole correction. Its k-mesh is 2×2 shifted for structures and 2×2 shifted for energies, which are extrapolated from a Gaussian smearing of 0.2 eV. Each energy had a search for lower electronic states. rev-vdW-DF2's also tested for a magnet, and the other methods have spin only where it found one. Wavenumbers are with the slab held still, so by the reduced mass the stretch of a bond to one of its atoms is too low, by up to about half where that atom is much the lighter. Reactants and products are each at their lowest found, and apart, from runs that aren't among those timed here. For a metal complex that any cycle doses, a whole silane, H2, O2, O3 and N2O, that is only among the forms in which it lands from the gas. Free molecules and solids were relaxed in rev-vdW-DF2 too, in cells and meshes of their own, and each method has one cutoff for them and the slab. Atoms count as bonded within 1.22 times the sum of their covalent radii plus 0.1 Å, and hollows of different stacking aren't told apart.", "search": "The learned potential PET-MAD began 32 scans, and refined the lowest. Another learned potential climbed from 32 copies of the lowest tops. DFT tried 1 of the lowest paths, and a lower one may exist. Moves between sites and conformers are taken to be faster than the step. One calculator jumped between all these structures, which is the likely cause of any warning on its trajectory's energy.", "known_errors": ["Against 15 barriers of small molecules on Ru, Rh, Ir and NiAl, derived from measurements (three are those of functionals that match molecular beams, one of them RPBE), the mean absolute error was 0.41 eV (46% of the mean size) in rev-vdW-DF2, 0.50 (55%) in r²SCAN+rVV10, 0.35 (39%) in optB88-vdW and 0.16 (18%) in RPBE. On average rev-vdW-DF2 put the 7 from the gas 0.56 eV (77%) too low, the 5 splittings on the surface 0.29 eV (31%) too low and the 3 recombinations 0.28 eV (22%) too high. In rev-vdW-DF2, 29 differences between them of over 0.2 eV (0.87 on average) were 58% off, and 86% had the right sign. So rev-vdW-DF2 missed our pass mark (0.2 eV and 25%, with differences under 50% off and 85% right in sign). RPBE met it. Trends between faces are barely tested. No measured case had a halogen, a precursor or a large ligand, or was on Mo or a silicide.", "In all 26 whole reactions that were checked against tabulated enthalpies (of metal halides, carbonyls and RuO₄), all four methods put the way from the gaseous precursor to the film too far uphill, by a mean 1.6 to 1.9 eV a molecule (47% to 57% of the mean size). Their spread doesn't show this error, and how it's shared among the steps is unknown.", "A random 162 steps were searched again on PET-MAD alone, about three times as hard and from another seed. In rev-vdW-DF2 its top was over 0.1 eV lower (about 14% of a typical barrier) in 24, and that much higher in 11. Only 10 of the lower ones were converged saddles that lead to the products, and those were at most 0.5 eV lower.", "As a test of the program alone, VASP made r²SCAN+rVV10 single points on the same structures for 1099 steps of smaller fragments without spin. Its barriers differed from our DFT code's by a mean 0.004 eV (0.6% of their mean size), and by at most 0.03."], "outcome": "The top is a saddle that was converged on DFT's forces, with a negative curvature along its mode. DFT relaxations from its two sides gave the structures before and after it. Those could stop at 0.05 eV/Å, so either may be a shelf and no true minimum. It's the highest point of a path of several stages, not all of which DFT followed.", "top_above_the_reactants_eV": {"rev-vdW-DF2": 0.74, "r²SCAN+rVV10": 0.64, "optB88-vdW": 0.67, "RPBE": 0.45, "range": "0.29 eV, 46% of their mean size (0.10 eV without RPBE)"}, "top_above_the_free_molecule_eV": {"rev-vdW-DF2": -1.21, "r²SCAN+rVV10": -1.89, "optB88-vdW": -1.34, "RPBE": 2.0, "range": "3.89 eV, 242% of their mean size (0.68 eV without RPBE)", "signs": "differ, but only by RPBE's"}, "reaction_energy_eV": {"rev-vdW-DF2": -2.16, "r²SCAN+rVV10": -2.03, "optB88-vdW": -2.11, "RPBE": -1.95, "range": "0.21 eV, 10% of their mean size (0.13 eV without RPBE)", "signs": "agree"}, "rates": {"about": "By transition-state theory, at kT/h over the highest in free energy of the top and the two sides, with no tunnelling, diffusion or count of equivalent paths. Where two fragments meet, a constant is per site, and is to be multiplied by both coverages. The adsorbate's atoms vibrate harmonically on a rigid slab, with imaginary modes and those under 50 cm⁻¹ raised to that, which understates the entropy of what is loosely bound.", "°C": [200, 300, 400], "forward": {"rev-vdW-DF2_zero_point_change_to_the_top_eV": -0.07, "rev-vdW-DF2_prefactor_over_the_top_at_300_°C_per_s": "8.9e+13", "log10_rate_constant_per_s": {"rev-vdW-DF2": [6.7, 8.0, 9.0], "r²SCAN+rVV10": [7.8, 8.9, 9.7], "optB88-vdW": [7.5, 8.7, 9.6], "RPBE": [9.8, 10.6, 11.2], "range": [3.1, 2.6, 2.2], "range_without_RPBE": [1.1, 0.9, 0.7]}}, "backward": {"rev-vdW-DF2_zero_point_change_to_the_top_eV": -0.06, "rev-vdW-DF2_prefactor_over_the_top_at_300_°C_per_s": "1.3e+14", "log10_rate_constant_per_s": {"rev-vdW-DF2": [-16.2, -10.8, -7.1], "r²SCAN+rVV10": [-13.8, -8.9, -5.4], "optB88-vdW": [-14.9, -9.8, -6.1], "RPBE": [-10.9, -6.5, -3.4], "range": [5.3, 4.3, 3.7], "range_without_RPBE": [2.4, 1.9, 1.7]}}, "from_the_gas": {"about": "Of an ideal gas that is trapped at every collision, and then either leaves or takes this step, on 15 sites a nm².", "collisions_per_site_and_s_at_10_Pa": [4300.0, 3900.0, 3600.0], "log10_chance_per_collision": {"rev-vdW-DF2": [0.0, 0.0, -0.1], "r²SCAN+rVV10": [0.0, 0.0, 0.0], "optB88-vdW": [0.0, 0.0, 0.0], "RPBE": [-29.4, -25.8, -23.2], "range": [29.4, 25.8, 23.2], "range_without_RPBE": [0.0, 0.0, 0.1]}}}, "in_rev-vdW-DF2": {"apart": {"Co(acac)3*": "C to 1 Co (×3); O to 1 Si (×2); C to 1 Si (×2); O to 1 Co", "Co(acac)2*": "Co to 1 Co and 1 Si; C to 1 Co (×2); O to 1 Si (×2); C to 1 Si", "acac*": "C to 1 Si; O to 1 Si (×2); C to 1 Co (×2)"}, "along_the_path": {"before": {"eV_against_the_top_on_the_structures_mesh": -0.56, "parting_Co1–O15_Å": 2.11, "bonded": "C to 1 Co (×3); O to 1 Si (×2); C to 1 Si (×2); O to 1 Co"}, "top": {"eV_against_the_top_on_the_structures_mesh": 0.0, "parting_Co1–O15_Å": 3.01, "bonded": "C to 1 Co (×3); O to 1 Si (×2); C to 1 Si (×2); O to 1 Co and 1 Si"}, "after": {"eV_against_the_top_on_the_structures_mesh": -0.93, "parting_Co1–O15_Å": 3.9, "bonded": "O to 1 Si (×3); C to 1 Co (×3); C to 1 Si"}}, "at_the_top": {"bonds_to_the_slab_Å": {"C6–Co(s)": [2.35], "O7–Si(s)": [1.73], "C8–Co(s)": [2.15], "C10–Si(s)": [2.05], "O15–Co(s)": [2.01], "O15–Si(s)": [2.12], "C34–Si(s)": [1.93], "O35–Si(s)": [1.79], "C36–Co(s)": [2.19]}, "own_bonds_Å": {"C2–C6": 1.5, "C6–O7": 1.38, "C6–C8": 1.4, "C8–C10": 1.48, "C10–C11": 1.51, "C10–O15": 1.39, "C16–C20": 1.5, "Co1–O21": 1.83, "C20–O21": 1.3, "C20–C22": 1.4, "C22–C24": 1.4, "C24–C25": 1.51, "Co1–O29": 1.83, "C24–O29": 1.29, "C30–C34": 1.52, "Co1–O35": 1.93, "C34–O35": 1.47, "C34–C36": 1.52, "C36–C38": 1.43, "C38–C39": 1.51, "Co1–O43": 1.89, "C38–O43": 1.27}, "bader_charge_e": -2.76, "bader_charges_e": {"Co1": 1.16, "C2": 0.03, "C6": 0.46, "O7": -1.31, "C8": -0.11, "C10": 0.22, "C11": 0.03, "O15": -1.07, "C16": 0.01, "C20": 0.71, "O21": -1.09, "C22": -0.04, "C24": 0.72, "C25": 0.02, "O29": -1.07, "C30": 0.02, "C34": -0.16, "O35": -1.24, "C36": -0.18, "C38": 0.77, "C39": 0.01, "O43": -1.09}, "work_function_eV": {"clean": 5.1, "with_it": 3.91}, "d_band_centre_of_the_bonded_atoms_when_clean_eV": -1.15, "moment_of_the_cell_μB": 0.96, "largest_move_of_a_slab_atom_Å": 0.25, "wavenumbers_cm-1": "109i 28 51 57 73 78 84 95 97 103 109 115 141 145 157 163 166 177 180 190 197 204 219 236 238 247 248 255 260 264 273 289 299 346 352 362 370 381 426 432 449 469 494 495 521 533 583 593 609 626 646 664 675 712 724 769 773 774 826 838 898 933 939 939 940 984 988 997 998 1006 1010 1011 1015 1016 1025 1083 1084 1129 1168 1170 1177 1200 1274 1282 1340 1341 1343 1344 1347 1349 1356 1363 1404 1407 1408 1410 1412 1416 1418 1420 1421 1424 1427 1432 1468 1488 1502 1514 2904 2921 2922 2924 2939 2949 2972 2975 2986 2986 2992 2996 2997 3003 3026 3030 3037 3042 3045 3058 3109", "structure_Å": "Co1 0.00 0.00 3.01; C2 -3.06 -3.09 2.86; H3 -3.95 -2.74 2.31; H4 -3.23 -4.12 3.20; H5 -2.92 -2.43 3.73; C6 -1.83 -2.98 2.02; O7 -1.67 -1.73 1.46; C8 -0.75 -3.85 2.20; H9 -0.97 -4.74 2.80; C10 0.68 -3.64 1.93; C11 1.59 -4.52 2.77; H12 1.38 -5.58 2.59; H13 1.42 -4.30 3.83; H14 2.64 -4.32 2.53; O15 1.20 -2.39 1.63; C16 4.08 0.18 3.66; H17 4.11 1.28 3.59; H18 4.49 -0.21 2.71; H19 4.72 -0.16 4.49; C20 2.66 -0.28 3.82; O21 1.81 0.28 3.03; C22 2.32 -1.25 4.77; H23 3.12 -1.68 5.38; C24 1.01 -1.67 5.00; C25 0.69 -2.67 6.09; H26 -0.03 -3.41 5.71; H27 0.21 -2.15 6.93; H28 1.59 -3.18 6.45; O29 -0.02 -1.23 4.37; C30 -0.26 3.30 2.66; H31 -0.83 4.23 2.76; H32 0.76 3.55 2.33; H33 -0.21 2.81 3.65; C34 -0.94 2.38 1.66; O35 -0.12 1.17 1.48; C36 -2.38 2.03 1.98; H37 -2.96 2.93 2.24; C38 -2.69 0.97 2.89; C39 -4.10 0.81 3.41; H40 -4.53 -0.13 3.05; H41 -4.75 1.64 3.09; H42 -4.06 0.76 4.51; O43 -1.85 0.14 3.35; Co(s) -1.30 -4.31 0.17; Si(s) -1.14 -1.95 -0.17; Si(s) 0.87 -3.55 -0.11; Co(s) 1.06 -1.26 -0.03; Si(s) -1.33 2.98 -0.13; Si(s) 0.93 1.11 0.03; Co(s) -3.48 1.93 0.09"}}, "notes": ["Co(acac)3* is taken as it lands from the gas, with no full bond from its Co to the slab. A form with one may be much lower, and may be the one in which it lands on another face.", "Whatever has over nine atoms other than H is in a wider cell than the rest. Each energy is taken against its own cell's clean slab.", "In RPBE the reactant lies above the free molecule at this structure, so that method's rates here mean little."], "run_times": ["a search for a fragment's poses with the learned potential PET-MAD (163 atoms): 3,855 s on 16 vCPUs (Intel Xeon).", "a search for a step's saddles with the learned potential PET-MAD (163 atoms): 5,756 s on 16 vCPUs (AMD EPYC).", "rev-vdW-DF2 search for a saddle and its ends in our DFT code, with the learned potential PET-MAD choosing the steps (163 atoms): 5,830 s on 16 vCPUs (AMD EPYC).", "rev-vdW-DF2 relaxation of a slab in our DFT code (120 atoms): 55 s on 16 vCPUs (AMD EPYC).", "rev-vdW-DF2 single point on a slab in our DFT code, with a search for lower electronic states, 3 runs (120 to 163 atoms): 70 to 1,270 s each on 16 vCPUs (AMD EPYC, Intel Xeon).", "r²SCAN+rVV10 single point on a slab in our DFT code, with a search for lower electronic states, 2 runs (120 to 163 atoms): 239 to 2,701 s each on 16 vCPUs (AMD EPYC, Intel Xeon).", "optB88-vdW single point on a slab in our DFT code, with a search for lower electronic states, 2 runs (120 to 163 atoms): 33 to 1,314 s each on 16 vCPUs (AMD EPYC, Intel Xeon).", "RPBE single point on a slab in our DFT code, with a search for lower electronic states, 2 runs (120 to 163 atoms): 49 to 815 s each on 16 vCPUs (AMD EPYC, Intel Xeon).", "searches for saddles and their ends with a learned potential, and not DFT (163 atoms): 49 s on one shared H100.", "rev-vdW-DF2 force constants of an adsorbate by finite differences in our DFT code, 8 runs (163 atoms): 1,608 to 3,547 s each on 16 vCPUs (AMD EPYC, Intel Xeon)."]}